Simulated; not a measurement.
{"property": "core-level binding energies and their shifts (XPS)", "surface": "bare NiAl(110)", "species": "H2O2 (hydrogen peroxide), adsorbed whole. 1 of its O is bonded to 1 Al of the surface.", "structure_from": "r²SCAN+rVV10 in our DFT code relaxed it, after a search with a learned potential. It's the lowest structure found in which the adsorbate stays whole, but the search also met a lower product of a reaction. In that functional it lies at -0.76 eV from the clean slab and the free adsorbate.", "series": ["Core levels after adsorption of oxidants on bare NiAl(110), changing the oxidant", "Core levels after adsorption of H2O2 on bare silicides and aluminides, changing the compound"], "slab": "The slab was cut from the bulk crystal, with 4 atomic layers. The lowest 2 are held at the bulk's places. Here its cell has 32 Ni, 32 Al, 2 O and 2 H in all, on 0.92 nm², which makes 1.08 of the added species per nm².", "definition": "A binding energy is the energy that takes one electron out of that atom's core shell, with the other electrons relaxed and the nuclei held, as in the main line of an X-ray photoelectron spectrum (XPS). It counts from the Fermi level. For a shift from a gas, the clean face's work function is added. A shift is this line less the other, so that a positive one is a higher binding energy. Its initial-state part is the change in the depth of the shell's Kohn–Sham level without a hole, and its final-state part is the rest, which is negative where the hole is better screened. Satellites, multiplets and vibrations are left out.", "method": "Plane-wave PAW DFT in VASP 6.6.1, in r²SCAN, RPBE and PBEsol, all on that one structure, with a cutoff of 450 eV, real-space projectors, Gaussian smearing of 0.15 eV, a Γ-centred 3×3 mesh, and the Coulomb kernel cut off across the vacuum. The PAW files are Ni, Al_GW, O and H. Each energy is the difference of two self-consistent total energies, with and without the hole (ΔSCF). The hole is spherical and has no spin, and the rest of the core is frozen. The runs have no spin. The electron goes to the Fermi level. Our own classical correction, for a charge and its mirror image with the calculated dipole, takes out the repulsion of the hole's periodic images. Charges are Bader's, from critic2, and count the hole's own. They're only a rough guide to a shift, since a hole makes its atom's basin swell, and the border between two atoms of one element moves easily. So a species' gain of Bader electrons overstates what the hole draws from the slab, most of all where its atom is bonded to the surface. A bond here is a distance within about 0.4 Å of the sum of two covalent radii.", "scale": "The calculation gives only differences, so each functional is made to match one measured line of each element, which no shift depends on: O 1s at 539.9 eV in H2O gas (as given by Ozaki et al., 2016); Al 2p3/2 at 72.7 eV from the Fermi level in aluminium (as given by Preobrajenski et al., 2021); Ni 2p3/2 at 852.8 eV from the Fermi level in NiAl (as given by Hsu et al., 1988).", "known_errors": "Our lab check was on faces of metals, clean and with atoms or small molecules. r²SCAN missed 19 measured shifts of the substrate's own top atoms by 0.07 eV on average, or 20% of their mean size (RPBE by 0.06 eV and PBEsol by 0.06 eV), and by 0.1 at most, and had the right sign in 15 of the 15 of 0.2 eV or more. It missed 34 binding energies by 0.20 eV on average, or 0.05% (RPBE by 0.26 eV and PBEsol by 0.27 eV), and by 0.7 at most. In a change of those from one species or surface to another it missed by 0.29 eV, or 23% of the changes' mean size. That met our own marks. It had no case like this one, with such a species on this sort of substrate, so these values' errors may be larger. The scale of Al is set in a metallic crystal, and carries over to other materials less well. On such scales r²SCAN's binding energies of gases were off from measurements by -0.1 to +0.1 eV for Sn, -1.2 to -0.3 eV for Ti, -1.1 to -0.3 eV for Cr, +0.3 to +0.4 eV for Fe and +0.2 to +0.9 eV for Co (at most 0.3%), and no other element was tested. A distance between such a line and another element's has that error too, and shifts between like compounds should be surer. On the molecules by which we chose the PAW files, r²SCAN's shifts differed on average from those of all-electron PySCF, whose whole core relaxes, by 0.03 eV for O (2%; 8 molecules; 0.05 eV in the final-state part alone), 0.15 eV for Al (6%; 6 molecules; 0.09 eV in the final-state part alone) and 0.08 eV for Ni (8%; 3 molecules; 0.23 eV in the final-state part alone). In tests on Al, Cu or Ru, a line moved by 0.02 eV on average and 0.07 at most with the holes twice as far apart, at the same coverage (6 holes, in PBEsol); by 0.01 eV on average and 0.02 at most with a finer k-mesh (6 holes, in PBEsol); by 0.04 eV on average and 0.14 at most with a cutoff of 600 eV and exact projectors (6 holes, in r²SCAN). At the top of a tall species the holes' distance moved one by 0.11 eV. No thicker slab of a metal was tested. No shift of a surface species from a free molecule was checked against measurements, and such a one also has the error of the face's vacuum level. The lines are for this coverage, and include the field of the species in the other cells. In three PBEsol tests outside metals, a quarter of the coverage moved a line by 0.14 to 0.37 eV, or 14 to 27% of the species' change to the vacuum level. A line also depends on its structure: bonds 0.02 Å shorter moved one molecule's Hf 4f by 0.22 eV.", "substrate": {"about": "Its own lines are of a hole in a supercell of 128 atoms of the bulk crystal, at the slab's calculated lattice. The scales' crystals have lattices of their own, so even a pure metal's line can differ a little from the one that sets its scale.", "binding_energy_eV": {"Ni 2p3/2": {"r²SCAN": 852.87, "RPBE": 852.87, "PBEsol": 852.87}, "Al 2p3/2": {"r²SCAN": 72.42, "RPBE": 72.48, "PBEsol": 72.46}}, "clean_face's_work_function_eV": {"r²SCAN": 4.83, "RPBE": 4.62, "PBEsol": 4.81}, "work_function_with_the_species_in_r²SCAN_eV": 4.79}, "lines": [{"line": "O 1s", "atom": "O1", "which_is": "O in H2O2, bonded to H and O, and to Al of the surface", "atoms_like_it_with_itself": 1, "bond_lengths_ang": {"H": [0.98], "O": [1.48], "surface Al": [2.02]}, "height_over_the_clean_face's_outermost_heavy_atom_ang": 2.1, "binding_energy_eV": {"r²SCAN": 533.35, "RPBE": 533.22, "PBEsol": 533.3}, "shifts": [{"from": "free H2O2's O bonded to H and O", "eV": {"r²SCAN": -2.7, "RPBE": -3.01, "PBEsol": -2.86}, "initial-state_part_in_r²SCAN_eV": 2.0, "final-state_part_in_r²SCAN_eV": -4.7}], "in_r²SCAN": {"bader_charge_without_and_with_the_hole_e": [-0.84, -0.7], "species'_gain_of_bader_electrons_with_the_hole": 0.8, "correction_for_the_hole's_images_already_included_eV": 0.0}}, {"line": "O 1s", "atom": "O2", "which_is": "O in H2O2, bonded to H and O", "atoms_like_it_with_itself": 1, "bond_lengths_ang": {"H": [0.99], "O": [1.48]}, "height_over_the_clean_face's_outermost_heavy_atom_ang": 2.9, "binding_energy_eV": {"r²SCAN": 531.65, "RPBE": 531.56, "PBEsol": 531.59}, "shifts": [{"from": "free H2O2's O bonded to H and O", "eV": {"r²SCAN": -4.4, "RPBE": -4.67, "PBEsol": -4.57}, "initial-state_part_in_r²SCAN_eV": 0.94, "final-state_part_in_r²SCAN_eV": -5.34}], "in_r²SCAN": {"bader_charge_without_and_with_the_hole_e": [-0.58, -0.54], "species'_gain_of_bader_electrons_with_the_hole": 0.96, "correction_for_the_hole's_images_already_included_eV": 0.0}}, {"line": "Al 2p3/2", "atom": "Al3", "which_is": "surface Al bonded to 6 Ni and 4 Al, and to O of the species", "atoms_like_it_with_itself": 1, "bond_lengths_ang": {"Ni": [2.49, 2.5, 2.5, 2.52, 2.62, 2.63], "Al": [2.86, 2.88, 3.0, 3.0], "species O": [2.02]}, "height_over_the_clean_face's_outermost_heavy_atom_ang": 0.1, "binding_energy_eV": {"r²SCAN": 72.75, "RPBE": 72.8, "PBEsol": 72.77}, "shifts": [{"from": "the substrate's own line", "eV": {"r²SCAN": 0.33, "RPBE": 0.32, "PBEsol": 0.32}, "initial-state_part_in_r²SCAN_eV": 0.44, "final-state_part_in_r²SCAN_eV": -0.11}], "in_r²SCAN": {"bader_charge_without_and_with_the_hole_e": [1.75, 0.3], "correction_for_the_hole's_images_already_included_eV": 0.0}}], "agreement_of_the_functionals": {"shifts_whose_sign_they_agree_on": 3, "shifts_whose_sign_they_disagree_on": 0, "their_mean_span": "0.20 eV, or 8% of the shifts' mean size"}, "clean_face's_top_atoms'_binding_energies_in_r²SCAN_eV": ["Al bonded to 6 Ni and 4 Al, 0.0 Å deep: 72.25", "Al bonded to 8 Ni and 6 Al, 2.1 Å deep: 72.27"], "structure": {"about": "In Å, with z along the outward normal. The atoms with lines are numbered, and the rest of the species and the slab's nearest atoms follow.", "cell_ang": [[11.43, 0.0, 0.0], [-5.715, 8.082, 0.0], [0.0, 0.0, 20.0]], "atoms": ["O1 0.00 0.00 0.00", "O2 0.60 1.10 0.78", "Al3 -0.05 0.21 -2.01", "H 0.60 -0.75 0.18", "H 0.93 1.67 0.05", "Ni 1.39 2.23 -2.33", "Ni -1.47 2.23 -2.33", "Ni -1.47 -1.82 -2.33", "Ni 1.41 -1.82 -2.33", "Ni -1.45 0.21 -4.22", "Ni 1.38 0.21 -4.22", "Al -2.91 0.21 -2.12", "Al 2.83 0.21 -2.14", "Al -0.04 -1.82 -4.22", "Al -0.04 2.23 -4.22", "Al -0.03 4.24 -2.11"]}, "run_times": ["the ground state of a slab in VASP, in PBEsol and then RPBE and then r²SCAN (68 atoms): 1,073 s on 16 vCPUs (AMD EPYC).", "a core hole of a slab in VASP, in PBEsol and then RPBE and then r²SCAN, 3 runs (68 atoms): 1,021 to 1,097 s each on 16 vCPUs (AMD EPYC)."]}